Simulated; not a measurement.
{"material": "amorphous SiO₂/largely crystalline HfO₂ with an oxide layer of 50% Sr and 50% Zr, at 10.9×10¹⁴ cations/cm²", "family": "thinner and thicker dipole layers between amorphous silica and largely crystalline hafnia", "design": {"dopant": "Zr", "codopant": "Sr", "share": 50, "cations": 12}, "added_cations_1e14_per_cm2": {"Sr": 5.44, "Zr": 5.44}, "method": "Learned potentials made this structure. NEP89 quenched the two films, and PET-MAD relaxed them, and then, with every mass set to 25 u, melted the middle of the stack at 5000 K, held it at 3200 K for 4.5 ps, cooled it to 1400 K in 9 ps and then to 100 K, and relaxed it. r²SCAN at 500 eV (PAW, Γ point, dipole correction) then relaxed it for up to 12 steps, towards 0.12 eV/Å. Atoms tagged 0 stayed where the potentials put them, and those tagged 2 moved as one body. The undoped stacks' and crystalline oxides' values were calculated beforehand in the DFT code, with the same PAW files. A threshold shift is the vacuum step of a blank, which is the same stack with a layer of HfO₂, less this stack's. The blank's layer has as many cations as this one. What HSE06 adds to the blank is taken from a blank with eight. No cell was tested for whether bonds still join the silica to the hafnia.", "check_against_measurements": "At this dose the method failed its check. With La, Al and Y, mean shifts from the blank were 0.37 V off, where predicting no shift gives 0.29, though the three came out in the measured order. From the stack with no layer, which wasn't the check's zero, they were 0.20 V off. The measured values were interpolated or scaled from other doses, and the other elements and quantities are unchecked at this one. Measured with Sr alone, in other stacks: the most negative of five caps of unknown dose (Kirsch et al., Applied Physics Letters, 2008), whose shifts were 0.25 to 0.6 V in size (Sivasubramani et al., VLSI Symposium 2007). No measured shift was compared for Zr.", "limits": "There is no silicon channel, gate metal or fixed charge, and the layer was put at the interface by hand. The potentials have no explicit long-range electrostatics. PET-MAD's energies favour large dipoles more than r²SCAN's do, so it probably exaggerates differences between layers. The slab's free faces can set its gap. The melt's height is fixed by an assumed volume for each oxide, which the added thickness mostly repeats.", "note": "This is one small glass. Its step scatters from glass to glass by 0.6 to 1.2 V, depending on the layer, so only the mean of many is a prediction. A state's shares are as the DFT code divides it among the atoms, and another division would give other shares.", "zero_of_the_shifts": "The blank only adds HfO₂ to HfO₂, which should shift nothing, yet its vacuum step lies 0.41 ± 0.05 V from that of the stack with no layer, for an unknown cause. So the zero of these shifts is unsure by about that much, and those from the blank were mostly more negative than the measured ones.", "threshold_shift_of_all_cells_V": {"mean": -0.906, "standard_error": 0.074, "cells": 127, "mean_from_the_stack_with_no_layer": -0.501}, "r2SCAN": {"vacuum_step_hafnia_less_silica_eV": -1.25, "slab_gap_eV": 4.002, "highest_filled_state_shares": {"Si": 0.04, "O": 0.94, "Hf": 0.0, "Zr": 0.0, "Sr": 0.02}, "lowest_empty_state_shares": {"Si": 0.0, "O": 0.39, "Hf": 0.51, "Zr": 0.09, "Sr": 0.0}, "threshold_shift_V": -0.355, "largest_force_left_eV_per_angstrom": 0.066, "dopants": {"Sr": {"effective_coordination_number": 4.75, "oxygen_bond_angstrom": 2.522, "share_of_its_oxygens_on_Si": 0.6, "share_of_its_oxygens_on_Hf": 0.28}, "Zr": {"effective_coordination_number": 5.4, "oxygen_bond_angstrom": 2.08, "share_of_its_oxygens_on_Si": 0.23, "share_of_its_oxygens_on_Hf": 0.62}}, "Si_O_Si_bridges": 42, "oxygens_on_one_Si": 12, "O_O_bonds": 0}, "structure_from_the_learned_potentials": {"cell_angstrom": [10.5, 10.5, 30.0], "elements": "Si Si Si O Si O Si O O O O Si Si Si Si O O Si O Si Si O O Si O Si O O Si O O Si O Si O Si Si O Si Si Si O O O O O O O O Si O O O O Si O O O O O O O O O O O O O O O O O O Hf Hf O O O O O O O O O Hf O O O O O O O O Hf O O O Hf O Hf O O Hf O Hf Hf Hf O O O Hf O O Hf Hf O O Hf O O Hf Hf O O O Hf Hf O O Hf Hf O Hf O O O O Hf Hf O O Hf O O O O O O Zr Zr Sr Sr O O Sr O O O O O O O O O Sr O Sr O Sr Zr Zr Zr Zr O", "tags": "101111000111011101011101101001101000010001110000010101001001000001010111211112112111222122212111221211221122222222112222112121111211212112121221111111111111111111111111111111", "positions_angstrom": [[3.481, 5.707, 10.912], [4.583, 10.281, 6.008], [5.465, 7.666, 10.981], [10.285, 0.167, 11.928], [3.003, 10.273, 14.464], [8.321, 3.832, 10.006], [7.96, 3.932, 8.394], [3.571, 0.845, 5.25], [2.392, 4.998, 7.513], [4.307, 6.781, 11.785], [5.835, 6.955, 9.549], [8.302, 7.569, 11.664], [2.43, 1.911, 5.767], [3.658, 2.373, 13.151], [4.824, 2.984, 10.369], [2.955, 0.732, 9.684], [4.439, 0.126, 7.611], [1.835, 4.966, 13.304], [9.932, 1.533, 7.267], [7.781, 3.268, 11.451], [9.551, 10.03, 10.634], [5.022, 9.183, 10.997], [4.771, 2.489, 8.789], [9.318, 0.874, 13.145], [4.465, 4.55, 10.387], [3.667, 1.329, 8.413], [3.063, 6.57, 9.622], [2.744, 3.464, 5.339], [8.448, 7.494, 6.565], [9.103, 7.008, 12.919], [2.188, 5.191, 11.73], [3.612, 7.319, 6.296], [2.774, 3.647, 13.735], [7.721, 10.218, 5.827], [0.664, 5.128, 5.647], [2.115, 6.365, 8.344], [6.062, 6.389, 8.034], [6.293, 2.675, 11.026], [2.249, 4.91, 5.888], [8.604, 1.15, 8.12], [9.87, 1.815, 5.663], [6.929, 1.961, 17.284], [0.057, 8.901, 9.958], [8.88, 6.874, 10.293], [9.361, 3.34, 5.326], [0.924, 1.578, 5.198], [7.606, 2.42, 7.936], [9.434, 7.773, 7.843], [8.337, 8.736, 5.525], [10.001, 7.467, 9.291], [4.711, 6.505, 7.174], [3.845, 2.369, 11.534], [7.852, 10.403, 7.44], [8.3, 9.18, 11.235], [9.651, 4.77, 6.069], [9.295, 4.494, 7.642], [0.669, 6.402, 9.059], [6.132, 10.405, 5.482], [3.072, 6.178, 5.239], [2.898, 0.375, 15.979], [4.128, 8.732, 5.709], [7.008, 7.414, 7.259], [8.808, 6.131, 5.735], [6.715, 4.896, 8.024], [2.352, 7.602, 7.305], [1.644, 5.457, 17.297], [8.712, 0.802, 5.084], [7.816, 4.405, 12.599], [2.51, 1.845, 7.395], [9.034, 0.671, 9.61], [6.731, 7.364, 11.982], [0.31, 4.514, 13.635], [8.739, 1.696, 24.843], [3.435, 7.238, 20.813], [8.426, 10.336, 20.753], [4.951, 6.98, 19.4], [7.071, 10.375, 19.142], [8.709, 3.447, 22.889], [9.979, 6.74, 15.484], [9.858, 1.617, 21.253], [1.054, 8.682, 24.916], [4.608, 8.865, 21.25], [7.291, 3.625, 19.068], [2.359, 5.756, 19.858], [4.863, 5.184, 23.373], [8.742, 8.688, 24.852], [8.706, 10.435, 22.897], [2.741, 8.076, 18.849], [5.983, 3.437, 23.076], [3.493, 1.688, 24.855], [8.712, 6.946, 22.887], [4.61, 1.677, 21.228], [0.739, 6.94, 23.087], [3.339, 3.303, 20.723], [4.742, 3.36, 19.284], [9.976, 5.148, 21.129], [3.495, 8.679, 24.843], [7.453, 6.937, 24.469], [2.074, 1.626, 21.052], [10.119, 5.192, 23.374], [7.347, 5.224, 21.044], [9.867, 8.652, 21.222], [7.448, 3.442, 24.469], [3.46, 6.918, 22.895], [8.678, 6.86, 20.723], [3.319, 0.001, 20.777], [10.119, 8.687, 23.386], [3.454, 10.441, 22.898], [3.454, 3.428, 22.889], [3.493, 5.175, 24.849], [10.12, 1.69, 23.381], [1.052, 1.69, 24.911], [1.05, 5.19, 24.907], [7.45, 10.439, 24.477], [6.494, 8.473, 18.751], [10.174, 7.007, 19.205], [0.731, 3.44, 23.09], [2.204, 10.435, 24.486], [6.304, 8.685, 24.901], [0.732, 10.437, 23.103], [8.455, 3.461, 20.842], [5.896, 5.127, 19.534], [6.298, 5.188, 24.898], [1.904, 0.032, 19.056], [8.74, 5.196, 24.84], [0.568, 5.018, 19.064], [6.054, 1.678, 19.164], [7.422, 8.472, 20.664], [7.352, 1.706, 20.785], [2.202, 6.932, 24.48], [0.704, 8.775, 19.451], [2.014, 8.766, 21.055], [4.862, 1.689, 23.379], [9.854, 10.353, 19.302], [6.3, 1.695, 24.902], [10.273, 1.816, 17.379], [7.45, 6.554, 18.836], [4.871, 8.683, 23.376], [0.596, 1.631, 19.585], [5.978, 10.438, 23.092], [9.808, 3.269, 19.362], [2.203, 3.436, 24.478], [5.985, 6.934, 23.078], [4.537, 5.129, 21.207], [10.257, 1.376, 14.314], [4.426, 9.658, 14.041], [2.201, 6.217, 14.214], [1.812, 3.323, 19.273], [8.937, 5.288, 14.057], [3.36, 6.301, 17.82], [2.588, 9.716, 11.244], [5.536, 7.861, 15.179], [2.711, 1.039, 13.418], [3.243, 7.667, 16.295], [6.006, 3.658, 15.643], [4.38, 0.374, 18.978], [8.465, 1.95, 12.155], [5.033, 5.279, 17.417], [7.355, 6.048, 15.396], [5.13, 8.941, 17.361], [8.621, 3.724, 15.531], [9.486, 4.987, 17.69], [7.811, 8.482, 17.137], [8.199, 10.421, 13.819], [6.175, 0.292, 12.536], [0.839, 8.792, 17.142], [1.059, 2.79, 15.511], [1.782, 9.187, 14.267], [9.336, 10.303, 16.224], [3.265, 9.673, 17.592], [8.535, 6.615, 16.922], [1.355, 7.618, 15.498], [8.7, 3.072, 17.461], [5.055, 2.294, 13.899]]}, "structure_after_r2SCAN": {"cell_angstrom": [10.5, 10.5, 30.0], "elements": "Si Si Si O Si O Si O O O O Si Si Si Si O O Si O Si Si O O Si O Si O O Si O O Si O Si O Si Si O Si Si Si O O O O O O O O Si O O O O Si O O O O O O O O O O O O O O O O O O Hf Hf O O O O O O O O O Hf O O O O O O O O Hf O O O Hf O Hf O O Hf O Hf Hf Hf O O O Hf O O Hf Hf O O Hf O O Hf Hf O O O Hf Hf O O Hf Hf O Hf O O O O Hf Hf O O Hf O O O O O O Zr Zr Sr Sr O O Sr O O O O O O O O O Sr O Sr O Sr Zr Zr Zr Zr O", "tags": "101111000111011101011101101001101000010001110000010101001001000001010111211112112111222122212111221211221122222222112222112121111211212112121221111111111111111111111111111111", "positions_angstrom": [[3.617, 5.713, 10.819], [4.583, 10.281, 6.008], [5.509, 7.714, 10.95], [10.378, 0.162, 11.832], [3.305, 10.274, 14.24], [8.407, 3.871, 9.973], [7.96, 3.932, 8.394], [3.571, 0.845, 5.25], [2.392, 4.998, 7.513], [4.356, 6.816, 11.726], [5.894, 6.987, 9.538], [8.332, 7.598, 11.616], [2.43, 1.911, 5.767], [3.882, 2.391, 13.002], [4.958, 3.06, 10.295], [2.956, 0.727, 9.678], [4.439, 0.126, 7.611], [2.055, 4.91, 13.166], [9.932, 1.533, 7.267], [7.885, 3.318, 11.421], [9.603, 10.025, 10.574], [5.054, 9.222, 10.911], [4.771, 2.489, 8.789], [9.451, 0.9, 13.047], [4.698, 4.648, 10.279], [3.667, 1.329, 8.413], [3.112, 6.593, 9.573], [2.744, 3.464, 5.339], [8.448, 7.494, 6.565], [9.196, 7.081, 12.833], [2.357, 5.063, 11.576], [3.612, 7.319, 6.296], [3.04, 3.649, 13.656], [7.721, 10.218, 5.827], [0.664, 5.128, 5.647], [2.115, 6.365, 8.344], [6.062, 6.389, 8.034], [6.414, 2.698, 10.954], [2.249, 4.91, 5.888], [8.604, 1.15, 8.12], [9.87, 1.815, 5.663], [7.291, 1.978, 16.997], [0.089, 8.88, 9.91], [8.865, 6.871, 10.251], [9.361, 3.34, 5.326], [0.924, 1.578, 5.198], [7.606, 2.42, 7.936], [9.434, 7.773, 7.843], [8.337, 8.736, 5.525], [10.009, 7.448, 9.275], [4.711, 6.505, 7.174], [3.931, 2.493, 11.401], [7.852, 10.403, 7.44], [8.333, 9.2, 11.162], [9.651, 4.77, 6.069], [9.295, 4.494, 7.642], [0.681, 6.385, 9.071], [6.132, 10.405, 5.482], [3.072, 6.178, 5.239], [3.1, 0.423, 15.731], [4.128, 8.732, 5.709], [7.008, 7.414, 7.259], [8.808, 6.131, 5.735], [6.715, 4.896, 8.024], [2.352, 7.602, 7.305], [1.99, 5.666, 16.961], [8.712, 0.802, 5.084], [7.904, 4.466, 12.549], [2.51, 1.845, 7.395], [9.051, 0.682, 9.596], [6.762, 7.441, 11.992], [0.547, 4.452, 13.502], [9.178, 1.772, 24.472], [3.805, 7.329, 20.462], [8.822, 10.414, 20.411], [5.31, 7.039, 19.041], [7.413, 10.439, 18.866], [9.147, 3.523, 22.517], [10.362, 6.752, 15.186], [10.273, 1.668, 20.894], [1.493, 8.758, 24.545], [5.026, 8.944, 20.847], [7.666, 3.704, 18.736], [2.75, 5.807, 19.532], [5.302, 5.26, 23.002], [9.181, 8.765, 24.481], [9.145, 10.512, 22.525], [3.112, 8.15, 18.509], [6.422, 3.514, 22.705], [3.932, 1.765, 24.484], [9.15, 7.023, 22.516], [5.028, 1.762, 20.856], [1.177, 7.017, 22.716], [3.732, 3.401, 20.342], [5.115, 3.431, 18.91], [10.4, 5.25, 20.757], [3.933, 8.756, 24.472], [7.891, 7.014, 24.098], [2.483, 1.726, 20.678], [10.558, 5.269, 23.003], [7.745, 5.291, 20.722], [10.288, 8.71, 20.85], [7.886, 3.518, 24.098], [3.898, 6.994, 22.524], [9.056, 6.923, 20.384], [3.7, 0.088, 20.426], [10.558, 8.764, 23.015], [3.892, 10.517, 22.527], [3.893, 3.505, 22.518], [3.931, 5.252, 24.478], [10.558, 1.766, 23.01], [1.491, 1.767, 24.54], [1.488, 5.266, 24.536], [7.889, 10.516, 24.106], [6.842, 8.534, 18.493], [10.483, 7.076, 18.79], [1.17, 3.516, 22.719], [2.642, 10.512, 24.115], [6.742, 8.762, 24.529], [1.171, 10.514, 22.732], [8.842, 3.544, 20.5], [6.28, 5.195, 19.181], [6.737, 5.265, 24.527], [2.268, 0.083, 18.714], [9.178, 5.273, 24.468], [0.958, 5.081, 18.716], [6.424, 1.742, 18.869], [7.833, 8.546, 20.365], [7.766, 1.793, 20.452], [2.641, 7.008, 24.108], [1.066, 8.84, 19.09], [2.414, 8.843, 20.71], [5.301, 1.766, 23.008], [10.212, 10.413, 18.936], [6.739, 1.771, 24.531], [10.621, 1.86, 17.126], [7.82, 6.618, 18.553], [5.309, 8.76, 23.005], [0.978, 1.704, 19.225], [6.417, 10.515, 22.721], [10.198, 3.353, 19.048], [2.642, 3.512, 24.106], [6.423, 7.01, 22.707], [4.958, 5.186, 20.845], [10.462, 1.334, 14.179], [4.775, 9.734, 13.934], [2.469, 6.206, 13.975], [2.201, 3.389, 18.858], [9.21, 5.309, 13.942], [3.764, 6.391, 17.472], [2.584, 9.622, 11.157], [6.1, 7.997, 14.944], [2.96, 1.042, 13.222], [3.644, 7.771, 15.98], [6.336, 3.7, 15.336], [4.739, 0.476, 18.633], [8.61, 2.014, 12.1], [5.407, 5.335, 17.088], [7.804, 6.105, 15.337], [5.524, 9.035, 17.077], [8.843, 3.676, 15.244], [9.901, 4.999, 17.317], [8.147, 8.57, 16.896], [8.326, 10.455, 13.716], [6.342, 0.318, 12.327], [1.086, 8.781, 16.859], [1.471, 2.59, 15.297], [2.134, 9.165, 13.951], [9.563, 10.377, 16.064], [3.671, 9.738, 17.289], [9.073, 6.773, 16.763], [1.711, 7.616, 15.248], [9.039, 3.119, 17.155], [5.299, 2.283, 13.694]]}, "run_times": ["melt and quench of 2 cells with the learned potential PET-MAD, 64 runs (174 atoms): 2,868 to 5,263 s each on 4 vCPUs (AMD EPYC, Intel Xeon).", "r²SCAN relaxation, 127 runs (174 atoms): 126 to 1,047 s each on 16 vCPUs (AMD EPYC, Intel Xeon).", "HSE06 single point, 4 runs (174 atoms): 421 to 773 s each on 16 vCPUs (AMD EPYC)."]}